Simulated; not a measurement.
{"property": "binding energies and charge levels of a defect pair", "host": "silicon", "formula": "Si", "space_group": "Fd-3m", "defect": "As on a site of Si next to As on a site of Si", "symbol": "As_Si–As_Si", "method": "The defects' values and the gaps are calculated by DFT, and not measured. The main ones are the hybrid HSE06's, with r²SCAN's beside them where those were obtained. The program is the DFT code, a plane-wave PAW code, at 420 eV, with one mean-value k-point in each supercell. In every functional the cell is held at r²SCAN's lattice, and the host's sites and the distances between them are r²SCAN's. At each charge r²SCAN relaxed many starts in the small cell (sites, bonds made or broken, spins and random moves), and the best of those in the main cell. HSE06 then relaxed the best few at the charges that might be stable, with further starts where a carrier might settle on one atom. In the main cell the lowest states' energies add r²SCAN's change from that k-point to a 2×2×2 mesh. Charged cells have Kumagai and Oba's correction (Phys. Rev. B 89, 195205), by our own code, with the static permittivity. Band edges are the perfect crystal's in the same functional, a hybrid's from a coarse mesh plus r²SCAN's change to a fine one, and they aren't shifted to the measured gap. As a check of the size, r²SCAN's lowest structures were relaxed again in the large cell. There is no spin–orbit coupling, dispersion term or vibrational energy. Each run's spin is collinear and fixed. Open shells with no net spin were tried only on dangling bonds in a covalent crystal, or where some moments had turned over by themselves. Holes on separate anions were mostly tried only with parallel spins, so their net spin is undecided.", "known_error": "Against 60 measured levels of pairs, most of them in Si and none a deep one in an oxide, this method's HSE06 missed by 0.09 eV on average and by at most 0.42, so close levels or spins may be in the wrong order, and 14 of the 60 came out metastable or at or beyond a band's edge. Against 18 measured binding energies HSE06 missed by 0.21 eV on average and by at most 0.74, nearly always binding too strongly. Other functionals' values weren't checked against measurements. Levels in wide-gap oxides and nitrides are probably less sure, since they move with the share of exact exchange. The large cell moved about 95% of r²SCAN's levels and bindings by 0.09 eV or less, though it tends to move a layered host's further. Searching 61 defects again, with three times the random moves, found a lower state in HSE06 for 5 of them, by 0.2 to 0.5 eV, and at 7 of 183 stable charges.", "definitions": "The two parts are nearest neighbours of their kinds of site, and an interstitial lies beside its partner or on an atom beside it. A binding energy is the separate parts' energy less the pair's, so it's positive where they attract. At a fixed charge the parts share it in the cheapest way that their counted states allow, which may leave a hole (h⁺) or an electron (e⁻) to the crystal. At a given Fermi level each has its own stable charge, and electrons come and go at that level. A neutral defect is the lowest of its neutral state and its charged ones with their carriers given to the crystal, at the band's edge or self-trapped. Each charge has the lowest sites, shape and spin that were found for it, so a level may join states on unlike sites. Levels are thermodynamic. Stable charges, structures and unlabelled values are HSE06's. A level at or just beyond an edge is of a localised state, and may lie inside the real gap, above all where HSE06's is too narrow. Another functional's values are for the same charges, from its own valence band, and may lie outside its own gap. They're left out where no such state was obtained in it, or its lowest isn't counted. A state isn't counted if a carrier has over 30% of its weight spread on the far half of the atoms, so shallow, hydrogen-like levels are missing, and such a donor or acceptor shows as charged across the gap. Nor is one in which the host breaks down at an extreme charge, by joining its anions with more holes than the parts bring or by further atoms leaving their sites, though most that have a milder charge's shape do count, as do most pairs with v_O at +2. Such states weren't searched in full. A state's energy is its cell's less the perfect cell's, with its electrons exchanged at the valence band's top and no reservoir for its atoms. Its nearest atoms are in Å from its middle. An atom's moment is the spin in its share of the cell, which can be a neighbour's dangling bond's. A small v is a vacancy.", "notes_with_values_in_HSE06_unless_they_name_another_method": [], "band_gap_eV": {"HSE06": 1.14, "r2SCAN": 0.77}, "binding_energies": {"at_fixed_charge": [{"reaction": "As_Si(+1) + As_Si(+1) → As_Si–As_Si(+2)", "binding_eV": {"HSE06": -0.72, "r2SCAN": -0.7, "r2SCAN_in_the_large_cell": -0.7}}, {"reaction": "As_Si(+1) + As_Si(+1) + e⁻ → As_Si–As_Si(+1)", "binding_eV": {"HSE06": -0.14}}, {"reaction": "As_Si(+1) + As_Si(+1) + 2 e⁻ → As_Si–As_Si(0)", "binding_eV": {"HSE06": 0.16}}], "by_fermi_level_in_HSE06": [{"fermi_level": "the valence band's top", "reaction": "As_Si(+1) + As_Si(+1) → As_Si–As_Si(+2)", "binding_eV": {"HSE06": -0.72}}, {"fermi_level": "mid-gap", "reaction": "As_Si(+1) + As_Si(+1) + e⁻ → As_Si–As_Si(+1)", "binding_eV": {"HSE06": -0.71}}, {"fermi_level": "the conduction band's bottom", "reaction": "As_Si(+1) + As_Si(+1) + 2 e⁻ → As_Si–As_Si(0)", "binding_eV": {"HSE06": 0.16}}], "between_neutral_defects_in_HSE06": {"binding_eV": {"HSE06": 0.16}, "with_their_carriers_in_the_crystal": ["As_Si(+1)"]}, "further_apart_in_r2SCAN": {"charge": 2, "about": "Some pairings beyond nearest neighbours, on the nearest pair's kinds of site, each relaxed once at its spin, with no search. A negative energy means that it's bound more strongly.", "pairings": [{"sites_apart_Å": 3.85, "energy_above_the_nearest_pair_eV": {"r2SCAN": -0.39}}, {"sites_apart_Å": 4.52, "energy_above_the_nearest_pair_eV": {"r2SCAN": -0.44}}, {"sites_apart_Å": 5.45, "energy_above_the_nearest_pair_eV": {"r2SCAN": -0.48}}]}}, "stable_charges_in_HSE06": [2, 1, 0], "charge_transition_levels": [{"transition": "(+2/+1)", "above_valence_band_eV": {"HSE06": 0.56, "r2SCAN": 0.25, "r2SCAN_in_the_large_cell": 0.24}, "below_conduction_band_in_HSE06_eV": 0.58}, {"transition": "(+1/0)", "above_valence_band_eV": {"HSE06": 0.85, "r2SCAN": 0.62, "r2SCAN_in_the_large_cell": 0.58}, "below_conduction_band_in_HSE06_eV": 0.3}], "parts_alone": {"As_Si": {"stable_charges_in_HSE06": [1], "charge_transition_levels": []}}, "states": [{"method": "HSE06, with r²SCAN's change to the finer mesh in its energy", "charge": 2, "stable_for_fermi_levels_eV": [0.0, 0.56], "net_spin_μB": 0, "structure": "One As lies on a 4-fold site of Si, with 3 Si at 2.43 Å and 1 As at 2.48 Å. One As lies on a 4-fold site of Si, with 3 Si at 2.43 Å and 1 As at 2.48 Å. Those two atoms are 2.48 Å apart.", "energy_eV": {"HSE06": -8442.163}, "of_which_Kumagai_Oba_correction_eV": 0.509, "nearest_atoms": ["As 0.72 0.72 0.71", "As -0.72 -0.72 -0.71", "Si 0.74 -2.09 -2.09", "Si 2.09 -0.74 2.09", "Si 2.10 2.10 -0.74", "Si -0.74 2.09 2.09", "Si -2.09 0.74 -2.09", "Si -2.10 -2.10 0.74"]}, {"method": "HSE06, with r²SCAN's change to the finer mesh in its energy", "charge": 1, "stable_for_fermi_levels_eV": [0.56, 0.85], "net_spin_μB": 1, "structure": "One As lies on a 4-fold site of Si, with 3 Si at 2.39 Å and 1 As at 2.69 Å. One As lies on a 4-fold site of Si, with 3 Si at 2.39 Å and 1 As at 2.69 Å. Those two atoms are 2.69 Å apart. Its largest moments, in μB, are 0.23 on As and 0.23 on As.", "energy_eV": {"HSE06": -8441.601}, "of_which_Kumagai_Oba_correction_eV": 0.154, "nearest_atoms": ["As 0.77 0.77 0.79", "As -0.77 -0.77 -0.79", "Si 2.11 -0.69 2.12", "Si 0.68 -2.11 -2.12", "Si -2.12 0.69 -2.12", "Si -0.69 2.11 2.12", "Si -2.11 -2.11 0.68", "Si 2.11 2.11 -0.68"]}, {"method": "HSE06, with r²SCAN's change to the finer mesh in its energy", "charge": 0, "stable_for_fermi_levels_eV": [0.85, 1.14], "net_spin_μB": 0, "structure": "One As lies between the sites, with 3 Si at 2.35 Å. One As lies on a 4-fold site of Si, with 3 Si at 2.39 Å. A 4-fold site of Si is empty, 1.10 Å from the As and 2.24 Å from the As. Those two atoms are 3.33 Å apart.", "energy_eV": {"HSE06": -8440.753}, "of_which_Kumagai_Oba_correction_eV": 0, "nearest_atoms": ["As -0.85 -0.85 0.85", "As 1.07 1.07 -1.07", "Si -1.66 1.20 1.67", "Si -1.67 -1.67 -1.20", "Si 1.20 -1.66 1.66", "Si 2.52 -0.17 -2.52", "Si -0.16 2.52 -2.52", "Si 2.52 2.52 0.17", "Si -2.99 -0.21 2.99", "Si -0.21 -2.99 2.99", "Si -2.99 -2.99 0.21"], "next_state_found": {"method": "HSE06, with r²SCAN's change to the finer mesh in its energy", "higher_by_eV": {"HSE06": 0.06}, "net_spin_μB": 0, "structure": "One As lies on a 4-fold site of Si, with 3 Si at 2.35 to 2.37 Å and 1 As at 2.84 Å. One As lies on a 4-fold site of Si, with 3 Si at 2.35 to 2.37 Å and 1 As at 2.84 Å. Those two atoms are 2.84 Å apart."}}], "search": {"charges_tried": [-2, -1, 0, 1, 2, 3, 4], "r2SCAN_relaxations_in_the_small_cell": 296, "r2SCAN_relaxations_in_the_main_cell": 16, "HSE06_relaxations": 8}, "host_crystal": {"lattice": "relaxed in r²SCAN", "primitive_cell_Å": ["0.0000 2.7221 -2.7221", "-2.7221 -2.7221 0.0000", "0.0000 2.7221 2.7221"], "atoms_Å": ["Si -2.0415 0.6805 -2.0416", "Si -0.6805 2.0416 2.0416"], "static_permittivity_in_r2SCAN_xx_yy_zz": [11.7, 11.7, 11.7], "supercells": {"small": {"atoms": 64, "nearest_image_Å": 10.9}, "main": {"atoms": 216, "nearest_image_Å": 16.3, "matrix": [[-3, -6, -3], [-3, 0, 3], [-3, 0, -3]], "k_point": [0.23, -0.23, -0.25]}, "large": {"atoms": 512, "nearest_image_Å": 21.8}}}, "run_times": ["search of many r²SCAN relaxations, four at a time, in the small cell, 9 runs (64 atoms): 446 to 1,112 s each on 16 vCPUs (AMD EPYC).", "r²SCAN relaxation, in the main cell, 20 runs: 70 to 338 s each on 8 vCPUs (AMD EPYC).", "HSE06 band edges, in the primitive cell (2 atoms): 7 s on 32 vCPUs (AMD EPYC).", "r²SCAN band edges, in the primitive cell, 2 runs (2 atoms): 6 to 14 s each on 32 vCPUs (AMD EPYC).", "HSE06 relaxation, in the main cell, 9 runs: 7 to 18 s each on one H100.", "r²SCAN single point, in the main cell on 2×2×2 k-points, 13 runs: 87 to 353 s each on 16 vCPUs (AMD EPYC, Intel Xeon).", "r²SCAN single point, in the main cell, 4 runs: 76 to 203 s each on 8 vCPUs (AMD EPYC).", "r²SCAN relaxation, in the large cell: 113 s on 32 vCPUs (AMD EPYC).", "r²SCAN relaxation, in the large cell, 3 runs: 9 to 16 s each on one H100."]}